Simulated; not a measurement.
{"series": "A molecule breaks one of a surface atom's bonds (the etchant: HF; the proton's relay: H₂O; the surface: Ge(100)-(2×1), with one H on each dimer atom; the site: 1; the atom's end groups at first: F; the kind of bond: one to the solid; the earlier steps' gas: HF)", "what_changes": "the number of earlier steps on that atom, and where an atom has unlike bonds the one that breaks", "about": "These values are gathered from the members' own records, and the series may have further members that aren't given here. A pair of members is compared in the methods that have both. The methods disagree on it if two put it in opposite orders, each by more than any stated margin, and it's otherwise too close to tell if one is within that margin. Signs are counted likewise. A percentage is null where the mean size is within the margin. Agreement between methods doesn't show that they're right.", "quantities": [{"quantity": "the barrier from the lowest earlier minimum on the surface to the saddle, in eV", "methods_and_checks": ["Plane-wave PAW DFT on slabs in VASP 6.6.1, with no zero-point terms. A learned potential proposed the structures, r²SCAN+rVV10 converged them, and any other method is a single point on those. Where 17 saddles from the same search were set against experiments, mostly for small molecules on silicon and metals, r²SCAN+rVV10's energy from the gas was off by 0.38 eV on average (70% of their mean size), and too low in 16. Against seven measured activation energies of eliminations from silanes, halodisilanes and germanes in the gas, r²SCAN+rVV10 with zero-point terms was off by 0.18 eV on average (8%), and missed our mark on the changes between like reactions (0.28 eV off, or about 100% of their mean size). On those molecules ωB97M-V (7%) and CCSD(T) (5%) met our marks. The highest step of one atom's removal didn't predict the measured activation energies of eight whole etches of Si and SiO₂, and missed our mark. Three of those, all by halogens or their atoms, had a stage for which no path to a stable product was found, and the other five were off by 0.8 eV on average (about 80%). These checks, and any counts of repeated searches, are from calculations in our DFT code, another code. The quickest 26 of 28 steps that were searched afresh in both codes had the same sort of outcome, though in one a search found only a part of the path. Their r²SCAN+rVV10 barriers and other energies differed by a mean 0.018 eV (under 2%), and by at most 0.05 eV but for two reaction energies (0.13 and 0.28 eV), whose searches probably found different products. The other 2 weren't compared. RPBE has no dispersion term, so can put a state that dispersion binds, as it does a large adsorbed molecule, far too high. The methods' agreement is therefore also counted without it. A value “on a cluster” is a hybrid's on the slab, corrected to the named method on a cluster that is cut from it, and so isn't independent of that hybrid's."], "members": [{"member": "0, (*Ge)₂(*GeH)GeF, bond to *Ge (a back bond)", "r²SCAN+rVV10": 1.64, "HSE06-D3(BJ)": 1.85, "rev-vdW-DF2": 1.56, "RPBE": 1.66, "ωB97M-V on a cluster": 1.91}, {"member": "0, (*Ge)₂(*GeH)GeF, bond to *GeH (a dimer bond)", "r²SCAN+rVV10": 1.36, "HSE06-D3(BJ)": 1.46, "rev-vdW-DF2": 1.27, "RPBE": 1.36, "ωB97M-V on a cluster": 1.46}, {"member": "1, (*Ge)₂GeF₂, bond to *Ge (a back bond)", "note": "Its own record lists a doubt.", "r²SCAN+rVV10": 1.64, "HSE06-D3(BJ)": 1.77, "rev-vdW-DF2": 1.57, "RPBE": 1.7, "ωB97M-V on a cluster": 1.83}, {"member": "2, (*Ge)GeF₃, bond to *Ge (a back bond)", "note": "Earlier steps left its group in a pit, and the value includes the relief of any strain there.", "r²SCAN+rVV10": 2.09, "HSE06-D3(BJ)": 2.42, "rev-vdW-DF2": 2.14, "RPBE": 2.56, "ωB97M-V on a cluster": 2.56}], "agreement": {"margin": 0.03, "all methods but RPBE and ωB97M-V on a cluster": {"on_each_member's_sign": {"agree": 4, "disagree": 0}, "on_each_pair's_order": {"agree": 5, "disagree": 0, "too_close_to_tell": 1}}, "all methods": {"on_each_member's_sign": {"agree": 4, "disagree": 0}, "on_each_pair's_order": {"agree": 5, "disagree": 1}}, "HSE06-D3(BJ) against r²SCAN+rVV10": {"on_each_member's_sign": {"agree": 4, "disagree": 0}, "on_each_pair's_order": {"agree": 5, "disagree": 0, "too_close_to_tell": 1}, "mean_difference": 0.193, "mean_absolute_difference_as_percent_of_the_mean_size": 11.4, "mean_absolute_difference_in_changes_between_members_as_percent_of_their_mean_size": 35.2}, "rev-vdW-DF2 against r²SCAN+rVV10": {"on_each_member's_sign": {"agree": 4, "disagree": 0}, "on_each_pair's_order": {"agree": 5, "disagree": 0, "too_close_to_tell": 1}, "mean_difference": -0.0475, "mean_absolute_difference_as_percent_of_the_mean_size": 4.3, "mean_absolute_difference_in_changes_between_members_as_percent_of_their_mean_size": 19.6}, "RPBE against r²SCAN+rVV10": {"on_each_member's_sign": {"agree": 4, "disagree": 0}, "on_each_pair's_order": {"agree": 5, "disagree": 0, "too_close_to_tell": 1}, "mean_difference": 0.138, "mean_absolute_difference_as_percent_of_the_mean_size": 8.2, "mean_absolute_difference_in_changes_between_members_as_percent_of_their_mean_size": 66.2}, "ωB97M-V on a cluster against r²SCAN+rVV10": {"on_each_member's_sign": {"agree": 4, "disagree": 0}, "on_each_pair's_order": {"agree": 5, "disagree": 0, "too_close_to_tell": 1}, "mean_difference": 0.258, "mean_absolute_difference_as_percent_of_the_mean_size": 15.3, "mean_absolute_difference_in_changes_between_members_as_percent_of_their_mean_size": 54.3}}}, {"quantity": "the largest rise on the whole way from the reactants to the products, any desorption included, in eV", "methods_and_checks": ["Plane-wave PAW DFT on slabs in VASP 6.6.1, with no zero-point terms. A learned potential proposed the structures, r²SCAN+rVV10 converged them, and any other method is a single point on those. Where 17 saddles from the same search were set against experiments, mostly for small molecules on silicon and metals, r²SCAN+rVV10's energy from the gas was off by 0.38 eV on average (70% of their mean size), and too low in 16. Against seven measured activation energies of eliminations from silanes, halodisilanes and germanes in the gas, r²SCAN+rVV10 with zero-point terms was off by 0.18 eV on average (8%), and missed our mark on the changes between like reactions (0.28 eV off, or about 100% of their mean size). On those molecules ωB97M-V (7%) and CCSD(T) (5%) met our marks. The highest step of one atom's removal didn't predict the measured activation energies of eight whole etches of Si and SiO₂, and missed our mark. Three of those, all by halogens or their atoms, had a stage for which no path to a stable product was found, and the other five were off by 0.8 eV on average (about 80%). These checks, and any counts of repeated searches, are from calculations in our DFT code, another code. The quickest 26 of 28 steps that were searched afresh in both codes had the same sort of outcome, though in one a search found only a part of the path. Their r²SCAN+rVV10 barriers and other energies differed by a mean 0.018 eV (under 2%), and by at most 0.05 eV but for two reaction energies (0.13 and 0.28 eV), whose searches probably found different products. The other 2 weren't compared. RPBE has no dispersion term, so can put a state that dispersion binds, as it does a large adsorbed molecule, far too high. The methods' agreement is therefore also counted without it. A value “on a cluster” is a hybrid's on the slab, corrected to the named method on a cluster that is cut from it, and so isn't independent of that hybrid's."], "members": [{"member": "0, (*Ge)₂(*GeH)GeF, bond to *Ge (a back bond)", "r²SCAN+rVV10": 1.64, "HSE06-D3(BJ)": 1.85, "rev-vdW-DF2": 1.56, "RPBE": 1.66, "ωB97M-V on a cluster": 1.91}, {"member": "0, (*Ge)₂(*GeH)GeF, bond to *GeH (a dimer bond)", "r²SCAN+rVV10": 1.36, "HSE06-D3(BJ)": 1.46, "rev-vdW-DF2": 1.27, "RPBE": 1.36, "ωB97M-V on a cluster": 1.46}, {"member": "1, (*Ge)₂GeF₂, bond to *Ge (a back bond)", "note": "Its own record lists a doubt.", "r²SCAN+rVV10": 1.64, "HSE06-D3(BJ)": 1.77, "rev-vdW-DF2": 1.57, "RPBE": 1.7, "ωB97M-V on a cluster": 1.83}, {"member": "2, (*Ge)GeF₃, bond to *Ge (a back bond)", "note": "Earlier steps left its group in a pit, and the value includes the relief of any strain there.", "r²SCAN+rVV10": 2.09, "HSE06-D3(BJ)": 2.42, "rev-vdW-DF2": 2.14, "RPBE": 2.56, "ωB97M-V on a cluster": 2.56}], "agreement": {"margin": 0.03, "all methods but RPBE and ωB97M-V on a cluster": {"on_each_member's_sign": {"agree": 4, "disagree": 0}, "on_each_pair's_order": {"agree": 5, "disagree": 0, "too_close_to_tell": 1}}, "all methods": {"on_each_member's_sign": {"agree": 4, "disagree": 0}, "on_each_pair's_order": {"agree": 5, "disagree": 1}}, "HSE06-D3(BJ) against r²SCAN+rVV10": {"on_each_member's_sign": {"agree": 4, "disagree": 0}, "on_each_pair's_order": {"agree": 5, "disagree": 0, "too_close_to_tell": 1}, "mean_difference": 0.193, "mean_absolute_difference_as_percent_of_the_mean_size": 11.4, "mean_absolute_difference_in_changes_between_members_as_percent_of_their_mean_size": 35.2}, "rev-vdW-DF2 against r²SCAN+rVV10": {"on_each_member's_sign": {"agree": 4, "disagree": 0}, "on_each_pair's_order": {"agree": 5, "disagree": 0, "too_close_to_tell": 1}, "mean_difference": -0.0475, "mean_absolute_difference_as_percent_of_the_mean_size": 4.3, "mean_absolute_difference_in_changes_between_members_as_percent_of_their_mean_size": 19.6}, "RPBE against r²SCAN+rVV10": {"on_each_member's_sign": {"agree": 4, "disagree": 0}, "on_each_pair's_order": {"agree": 5, "disagree": 0, "too_close_to_tell": 1}, "mean_difference": 0.138, "mean_absolute_difference_as_percent_of_the_mean_size": 8.2, "mean_absolute_difference_in_changes_between_members_as_percent_of_their_mean_size": 66.2}, "ωB97M-V on a cluster against r²SCAN+rVV10": {"on_each_member's_sign": {"agree": 4, "disagree": 0}, "on_each_pair's_order": {"agree": 5, "disagree": 0, "too_close_to_tell": 1}, "mean_difference": 0.258, "mean_absolute_difference_as_percent_of_the_mean_size": 15.3, "mean_absolute_difference_in_changes_between_members_as_percent_of_their_mean_size": 54.3}}}, {"quantity": "the saddle's energy from the gas, in eV", "methods_and_checks": ["Plane-wave PAW DFT on slabs in VASP 6.6.1, with no zero-point terms. A learned potential proposed the structures, r²SCAN+rVV10 converged them, and any other method is a single point on those. Where 17 saddles from the same search were set against experiments, mostly for small molecules on silicon and metals, r²SCAN+rVV10's energy from the gas was off by 0.38 eV on average (70% of their mean size), and too low in 16. Against seven measured activation energies of eliminations from silanes, halodisilanes and germanes in the gas, r²SCAN+rVV10 with zero-point terms was off by 0.18 eV on average (8%), and missed our mark on the changes between like reactions (0.28 eV off, or about 100% of their mean size). On those molecules ωB97M-V (7%) and CCSD(T) (5%) met our marks. The highest step of one atom's removal didn't predict the measured activation energies of eight whole etches of Si and SiO₂, and missed our mark. Three of those, all by halogens or their atoms, had a stage for which no path to a stable product was found, and the other five were off by 0.8 eV on average (about 80%). These checks, and any counts of repeated searches, are from calculations in our DFT code, another code. The quickest 26 of 28 steps that were searched afresh in both codes had the same sort of outcome, though in one a search found only a part of the path. Their r²SCAN+rVV10 barriers and other energies differed by a mean 0.018 eV (under 2%), and by at most 0.05 eV but for two reaction energies (0.13 and 0.28 eV), whose searches probably found different products. The other 2 weren't compared. RPBE has no dispersion term, so can put a state that dispersion binds, as it does a large adsorbed molecule, far too high. The methods' agreement is therefore also counted without it. A value “on a cluster” is a hybrid's on the slab, corrected to the named method on a cluster that is cut from it, and so isn't independent of that hybrid's."], "members": [{"member": "0, (*Ge)₂(*GeH)GeF, bond to *Ge (a back bond)", "r²SCAN+rVV10": 0.52, "HSE06-D3(BJ)": 0.87, "rev-vdW-DF2": 0.55, "RPBE": 1.41, "ωB97M-V on a cluster": 0.93}, {"member": "0, (*Ge)₂(*GeH)GeF, bond to *GeH (a dimer bond)", "r²SCAN+rVV10": 0.24, "HSE06-D3(BJ)": 0.48, "rev-vdW-DF2": 0.26, "RPBE": 1.13, "ωB97M-V on a cluster": 0.52}, {"member": "1, (*Ge)₂GeF₂, bond to *Ge (a back bond)", "note": "Its own record lists a doubt.", "r²SCAN+rVV10": 0.61, "HSE06-D3(BJ)": 0.91, "rev-vdW-DF2": 0.64, "RPBE": 1.41, "ωB97M-V on a cluster": 0.95}, {"member": "2, (*Ge)GeF₃, bond to *Ge (a back bond)", "note": "Earlier steps left its group in a pit, and the value includes the relief of any strain there.", "r²SCAN+rVV10": 1.02, "HSE06-D3(BJ)": 1.47, "rev-vdW-DF2": 1.15, "RPBE": 2.16, "ωB97M-V on a cluster": 1.66}], "agreement": {"margin": 0.03, "all methods but RPBE and ωB97M-V on a cluster": {"on_each_member's_sign": {"agree": 4, "disagree": 0}, "on_each_pair's_order": {"agree": 6, "disagree": 0}}, "all methods": {"on_each_member's_sign": {"agree": 4, "disagree": 0}, "on_each_pair's_order": {"agree": 5, "disagree": 0, "too_close_to_tell": 1}}, "HSE06-D3(BJ) against r²SCAN+rVV10": {"on_each_member's_sign": {"agree": 4, "disagree": 0}, "on_each_pair's_order": {"agree": 6, "disagree": 0}, "mean_difference": 0.335, "mean_absolute_difference_as_percent_of_the_mean_size": 56.1, "mean_absolute_difference_in_changes_between_members_as_percent_of_their_mean_size": 28.0}, "rev-vdW-DF2 against r²SCAN+rVV10": {"on_each_member's_sign": {"agree": 4, "disagree": 0}, "on_each_pair's_order": {"agree": 6, "disagree": 0}, "mean_difference": 0.0525, "mean_absolute_difference_as_percent_of_the_mean_size": 8.8, "mean_absolute_difference_in_changes_between_members_as_percent_of_their_mean_size": 13.6}, "RPBE against r²SCAN+rVV10": {"on_each_member's_sign": {"agree": 4, "disagree": 0}, "on_each_pair's_order": {"agree": 5, "disagree": 0, "too_close_to_tell": 1}, "mean_difference": 0.93, "mean_absolute_difference_as_percent_of_the_mean_size": 155.6, "mean_absolute_difference_in_changes_between_members_as_percent_of_their_mean_size": 42.0}, "ωB97M-V on a cluster against r²SCAN+rVV10": {"on_each_member's_sign": {"agree": 4, "disagree": 0}, "on_each_pair's_order": {"agree": 5, "disagree": 0, "too_close_to_tell": 1}, "mean_difference": 0.417, "mean_absolute_difference_as_percent_of_the_mean_size": 69.9, "mean_absolute_difference_in_changes_between_members_as_percent_of_their_mean_size": 47.3}}}, {"quantity": "the adsorption energy, in eV", "methods_and_checks": ["Plane-wave PAW DFT on slabs in VASP 6.6.1, with no zero-point terms. A learned potential proposed the structures, r²SCAN+rVV10 converged them, and any other method is a single point on those. Where 17 saddles from the same search were set against experiments, mostly for small molecules on silicon and metals, r²SCAN+rVV10's energy from the gas was off by 0.38 eV on average (70% of their mean size), and too low in 16. Against seven measured activation energies of eliminations from silanes, halodisilanes and germanes in the gas, r²SCAN+rVV10 with zero-point terms was off by 0.18 eV on average (8%), and missed our mark on the changes between like reactions (0.28 eV off, or about 100% of their mean size). On those molecules ωB97M-V (7%) and CCSD(T) (5%) met our marks. The highest step of one atom's removal didn't predict the measured activation energies of eight whole etches of Si and SiO₂, and missed our mark. Three of those, all by halogens or their atoms, had a stage for which no path to a stable product was found, and the other five were off by 0.8 eV on average (about 80%). These checks, and any counts of repeated searches, are from calculations in our DFT code, another code. The quickest 26 of 28 steps that were searched afresh in both codes had the same sort of outcome, though in one a search found only a part of the path. Their r²SCAN+rVV10 barriers and other energies differed by a mean 0.018 eV (under 2%), and by at most 0.05 eV but for two reaction energies (0.13 and 0.28 eV), whose searches probably found different products. The other 2 weren't compared. RPBE has no dispersion term, so can put a state that dispersion binds, as it does a large adsorbed molecule, far too high. The methods' agreement is therefore also counted without it. A value “on a cluster” is a hybrid's on the slab, corrected to the named method on a cluster that is cut from it, and so isn't independent of that hybrid's."], "members": [{"member": "0, (*Ge)₂(*GeH)GeF, bond to *Ge (a back bond)", "r²SCAN+rVV10": -1.12, "HSE06-D3(BJ)": -0.97, "rev-vdW-DF2": -1.02, "RPBE": -0.24, "ωB97M-V on a cluster": -0.97}, {"member": "0, (*Ge)₂(*GeH)GeF, bond to *GeH (a dimer bond)", "r²SCAN+rVV10": -1.12, "HSE06-D3(BJ)": -0.98, "rev-vdW-DF2": -1.01, "RPBE": -0.23, "ωB97M-V on a cluster": -0.94}, {"member": "1, (*Ge)₂GeF₂, bond to *Ge (a back bond)", "note": "Its own record lists a doubt.", "r²SCAN+rVV10": -1.03, "HSE06-D3(BJ)": -0.87, "rev-vdW-DF2": -0.93, "RPBE": -0.3, "ωB97M-V on a cluster": -0.89}, {"member": "2, (*Ge)GeF₃, bond to *Ge (a back bond)", "note": "Earlier steps left its group in a pit, and the value includes the relief of any strain there.", "r²SCAN+rVV10": -1.07, "HSE06-D3(BJ)": -0.95, "rev-vdW-DF2": -0.99, "RPBE": -0.4, "ωB97M-V on a cluster": -0.9}], "agreement": {"margin": 0.03, "all methods but RPBE and ωB97M-V on a cluster": {"on_each_member's_sign": {"agree": 4, "disagree": 0}, "on_each_pair's_order": {"agree": 3, "disagree": 0, "too_close_to_tell": 3}}, "all methods": {"on_each_member's_sign": {"agree": 4, "disagree": 0}, "on_each_pair's_order": {"agree": 0, "disagree": 4, "too_close_to_tell": 2}}, "HSE06-D3(BJ) against r²SCAN+rVV10": {"on_each_member's_sign": {"agree": 4, "disagree": 0}, "on_each_pair's_order": {"agree": 3, "disagree": 0, "too_close_to_tell": 3}, "mean_difference": 0.143, "mean_absolute_difference_as_percent_of_the_mean_size": 13.1, "mean_absolute_difference_in_changes_between_members_as_percent_of_their_mean_size": 40.6}, "rev-vdW-DF2 against r²SCAN+rVV10": {"on_each_member's_sign": {"agree": 4, "disagree": 0}, "on_each_pair's_order": {"agree": 3, "disagree": 0, "too_close_to_tell": 3}, "mean_difference": 0.0975, "mean_absolute_difference_as_percent_of_the_mean_size": 9.0, "mean_absolute_difference_in_changes_between_members_as_percent_of_their_mean_size": 28.1}, "RPBE against r²SCAN+rVV10": {"on_each_member's_sign": {"agree": 4, "disagree": 0}, "on_each_pair's_order": {"agree": 1, "disagree": 4, "too_close_to_tell": 1}, "mean_difference": 0.793, "mean_absolute_difference_as_percent_of_the_mean_size": 73.0, "mean_absolute_difference_in_changes_between_members_as_percent_of_their_mean_size": 253.1}, "ωB97M-V on a cluster against r²SCAN+rVV10": {"on_each_member's_sign": {"agree": 4, "disagree": 0}, "on_each_pair's_order": {"agree": 4, "disagree": 0, "too_close_to_tell": 2}, "mean_difference": 0.16, "mean_absolute_difference_as_percent_of_the_mean_size": 14.7, "mean_absolute_difference_in_changes_between_members_as_percent_of_their_mean_size": 43.8}}}, {"quantity": "the reaction energy, in eV", "methods_and_checks": ["Plane-wave PAW DFT on slabs in VASP 6.6.1, with no zero-point terms. A learned potential proposed the structures, r²SCAN+rVV10 converged them, and any other method is a single point on those. Where 17 saddles from the same search were set against experiments, mostly for small molecules on silicon and metals, r²SCAN+rVV10's energy from the gas was off by 0.38 eV on average (70% of their mean size), and too low in 16. Against seven measured activation energies of eliminations from silanes, halodisilanes and germanes in the gas, r²SCAN+rVV10 with zero-point terms was off by 0.18 eV on average (8%), and missed our mark on the changes between like reactions (0.28 eV off, or about 100% of their mean size). On those molecules ωB97M-V (7%) and CCSD(T) (5%) met our marks. The highest step of one atom's removal didn't predict the measured activation energies of eight whole etches of Si and SiO₂, and missed our mark. Three of those, all by halogens or their atoms, had a stage for which no path to a stable product was found, and the other five were off by 0.8 eV on average (about 80%). These checks, and any counts of repeated searches, are from calculations in our DFT code, another code. The quickest 26 of 28 steps that were searched afresh in both codes had the same sort of outcome, though in one a search found only a part of the path. Their r²SCAN+rVV10 barriers and other energies differed by a mean 0.018 eV (under 2%), and by at most 0.05 eV but for two reaction energies (0.13 and 0.28 eV), whose searches probably found different products. The other 2 weren't compared. RPBE has no dispersion term, so can put a state that dispersion binds, as it does a large adsorbed molecule, far too high. The methods' agreement is therefore also counted without it. A value “on a cluster” is a hybrid's on the slab, corrected to the named method on a cluster that is cut from it, and so isn't independent of that hybrid's."], "members": [{"member": "0, (*Ge)₂(*GeH)GeF, bond to *Ge (a back bond)", "r²SCAN+rVV10": 0.0, "HSE06-D3(BJ)": 0.21, "rev-vdW-DF2": 0.08, "RPBE": 0.41, "ωB97M-V on a cluster": 0.08}, {"member": "0, (*Ge)₂(*GeH)GeF, bond to *GeH (a dimer bond)", "r²SCAN+rVV10": -0.67, "HSE06-D3(BJ)": -0.5, "rev-vdW-DF2": -0.54, "RPBE": -0.17, "ωB97M-V on a cluster": -0.65}, {"member": "1, (*Ge)₂GeF₂, bond to *Ge (a back bond)", "note": "Its own record lists a doubt.", "r²SCAN+rVV10": -0.13, "HSE06-D3(BJ)": 0.06, "rev-vdW-DF2": 0.0, "RPBE": 0.29, "ωB97M-V on a cluster": -0.09}, {"member": "2, (*Ge)GeF₃, bond to *Ge (a back bond)", "note": "Earlier steps left its group in a pit, and the value includes the relief of any strain there.", "r²SCAN+rVV10": 0.47, "HSE06-D3(BJ)": 0.54, "rev-vdW-DF2": 0.58, "RPBE": -0.04, "ωB97M-V on a cluster": 0.44}], "agreement": {"margin": 0.03, "all methods but RPBE and ωB97M-V on a cluster": {"on_each_member's_sign": {"agree": 2, "disagree": 1, "too_close_to_tell": 1}, "on_each_pair's_order": {"agree": 6, "disagree": 0}}, "all methods": {"on_each_member's_sign": {"agree": 1, "disagree": 2, "too_close_to_tell": 1}, "on_each_pair's_order": {"agree": 4, "disagree": 2}}, "HSE06-D3(BJ) against r²SCAN+rVV10": {"on_each_member's_sign": {"agree": 2, "disagree": 1, "too_close_to_tell": 1}, "on_each_pair's_order": {"agree": 6, "disagree": 0}, "mean_difference": 0.16, "mean_absolute_difference_as_percent_of_the_mean_size": 50.4, "mean_absolute_difference_in_changes_between_members_as_percent_of_their_mean_size": 12.4}, "rev-vdW-DF2 against r²SCAN+rVV10": {"on_each_member's_sign": {"agree": 2, "disagree": 0, "too_close_to_tell": 2}, "on_each_pair's_order": {"agree": 6, "disagree": 0}, "mean_difference": 0.113, "mean_absolute_difference_as_percent_of_the_mean_size": 35.4, "mean_absolute_difference_in_changes_between_members_as_percent_of_their_mean_size": 4.8}, "RPBE against r²SCAN+rVV10": {"on_each_member's_sign": {"agree": 1, "disagree": 2, "too_close_to_tell": 1}, "on_each_pair's_order": {"agree": 4, "disagree": 2}, "mean_difference": 0.205, "mean_absolute_difference_as_percent_of_the_mean_size": 144.9, "mean_absolute_difference_in_changes_between_members_as_percent_of_their_mean_size": 85.6}, "ωB97M-V on a cluster against r²SCAN+rVV10": {"on_each_member's_sign": {"agree": 3, "disagree": 0, "too_close_to_tell": 1}, "on_each_pair's_order": {"agree": 6, "disagree": 0}, "mean_difference": 0.0275, "mean_absolute_difference_as_percent_of_the_mean_size": 13.4, "mean_absolute_difference_in_changes_between_members_as_percent_of_their_mean_size": 9.9}}}]}